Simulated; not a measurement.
{"formula": "K4Ru2OCl10", "space_group": "I4/mmm", "property": "point defect", "of": {"defect": "F on O's site"}, "method": {"name": "r²SCAN+rVV10 supercell at one k-point, searched from several starting structures in PBEsol, corrected for its size, and set against HSE06's band edges", "program": "VASP 6.6.1, with our DFT code for the band edges and the permittivity, and pydefect 0.10.1 for the correction"}, "notes": ["Charges from +1 to −1 were calculated, in a supercell of 51 atoms whose images lie 9.8 Å apart. There, at one mean-value k-point, away from Γ, VASP relaxed twelve defect structures with PBEsol, and then, with r²SCAN+rVV10, the best at each charge that the defect held. A relaxation stops, often at its first step in the second functional, once it is predicted to gain under 4 meV more in the first or 8 meV in the second, and that gain is counted. One that runs out of steps may have up to 50 meV left. The size correction (after Kumagai and Oba) uses a static permittivity of 6.5 to 8.0 by axis.", "Each charge's spin was chosen at a k-point that splits degenerate levels, and in PBEsol unless another came close there, so a higher one may be the true one. Only the nearest neighbours are listed, so longer bonds may be left out."], "caution": "The crystal's structure or ground state is in some doubt; see the notes after the results.", "values": {"host_band_gap_eV": 1.56, "stable_charges": [1, 0], "transition_levels": [{"charges": "+1/0", "above_valence_band_eV": 1.18, "below_conduction_band_eV": 0.38}], "formation_energy_with_fermi_level_at_valence_band_top_eV": {"+1": -1.02, "0": 0.17}, "formation_energy_with_fermi_level_in_mid_gap_eV": -0.23, "growth_for_these_energies": {"chemical_potentials_from_elements_at_0_K_eV": {"F": -2.8, "O": -1.82}, "in_equilibrium_with": ["solid KCl from the Materials Project", "solid RuO₂ from the Materials Project", "solid K₃Ru₂Cl₉ (structure by analogy)", "solid K₂RuF₆ (structure by analogy)"]}, "unpaired_electrons": {"+1": 4, "0": 3}, "capture_of_a_carrier": {"charge_before": 0, "captures": "hole", "zero_phonon_line_eV": 1.18, "relaxation_energy_eV": 0.21, "mean_phonon_energy_meV": 31, "huang_rhys_factor": 6.7, "classical_barrier_to_nonradiative_capture_eV": 1.16, "emission_peak_if_radiative_eV": 0.98, "emission_width_at_300_K_eV": 0.26}}, "structure": {"cell": {"a": 7.055, "c": 16.827}, "sites": [["K", "4c", 0, 0.5, 0], ["K", "4d", 0, 0.5, 0.25], ["Ru", "4e", 0, 0, 0.1059], ["O", "2a", 0, 0, 0], ["Cl", "4e", 0, 0, 0.2436], ["Cl", "16m", 0.2381, 0.2381, 0.114]], "relaxed_in": "r²SCAN+rVV10", "starting_structure": "a calculated one from the Materials Project"}, "ground_state": {"method": "r²SCAN+rVV10", "program": "our DFT code", "energy_above_hull_meV_per_atom": 0, "magnetic_order": "none"}, "notes_on_the_results": {"notes": ["Aligned by the mean electrostatic potential, HSE06's valence-band top lies 0.77 eV below r²SCAN+rVV10's, and its conduction-band bottom 0.08 eV above r²SCAN+rVV10's, whose gap is 0.72 eV with the supercell's settings. Unless it is said below, a deep level stays put while those edges move, so its depth changes by that edge's shift.", "At a charge of +1, with four unpaired electrons and 90% of the atoms' spin on six Ru, it has 2 Ru at 2.06 Å, where O had 2 Ru at 1.78 Å. At a charge of 0, with three unpaired electrons and 82% of the atoms' spin on two Ru, it has 2 Ru at 2.04 Å, where O had 2 Ru at 1.78 Å.", "By these energies the crystal can't form from Cl₂ and O₂ at 1000 K and 1 bar (−1.20 eV for Cl and −1.10 eV for O), so the growth that needs the least of those gases is taken, whether or not it is the best.", "At a charge of 0 the defect can capture a hole from the valence-band top, which frees 1.18 eV. The atoms then move, by 1.8 amu^½ Å in mass-weighted distance, and give 0.21 eV to phonons, so the emission peaks at 0.98 eV. Of that relaxation, 0.04 eV is the correction for the cell's size, mostly for the ions' polarisation beyond it. The motion and its forces are only those within the cell. By the forces that set off that motion, the phonons' mean energy is 31 meV, and so the Huang–Rhys factor is 6.7. That makes the band 0.19 eV wide at half its height in the cold, and 0.26 eV at 300 K. The two states' parabolas cross 1.2 eV up, which is the classical barrier to capture without light. Any error in HSE06's gap passes into these energies. Stiff modes rule the phonons' mean energy, so the Huang–Rhys factor is a lower bound. The hole is taken from its band's edge, though by this method it first traps itself in this crystal, by 0.16 eV, which would lower the zero-phonon line by as much. In our tests in GaN, this method's emission peaks were 0.15 to 0.9 eV too low.", "With the Fermi level less than 1.02 eV above the valence-band top its energy is below zero, so it would form until it had pushed the Fermi level back. The supercell's shape and volume were held, and the strain around this F reaches its images, so the formation energies may be too high or too low.", "The remaining notes are on the crystal's structure and ground state.", "At its size, the gap in r²SCAN+rVV10 is typically 20 to 40% too narrow, by our tests, and can be under half the real one."], "on_the_method": {"known_error": "Twenty donors' levels were 0.15 eV from measured ones on average, but the seven deeper than 0.1 eV were 0.4 off and the worst 1.4; formation energies were 0.5 eV off for Schottky and Frenkel pairs, nearly all in halides, and a like calculation of neutral oxygen vacancies was 0.8 eV off."}}, "run_times": {"this_property": ["Our DFT code, r²SCAN single point, 2 runs (17 atoms): 10 s (32 k-points) and 21 s (147 k-points) on 4 vCPUs (AMD EPYC).", "Our DFT code, r²SCAN single point with band energies (17 atoms, 75 k-points, bands at 36 k-points): 9 s on 16 vCPUs (AMD EPYC).", "Our DFT code, r²SCAN single point with band energies (17 atoms, 75 k-points, bands at 14 k-points): 19 s on 4 vCPUs (AMD EPYC).", "Our DFT code, HSE06 single point with band energies (17 atoms, 32 k-points, bands at 1 k-point): 99 s on 16 vCPUs (AMD EPYC).", "Our DFT code, r²SCAN single point with band energies (17 atoms, 75 k-points, bands at 4 k-points): 17 s on 4 vCPUs (Intel Xeon).", "Our DFT code, r²SCAN DFPT Γ-point phonons, permittivity and Born charges with their ground state (17 atoms, 147 k-points, further k-points of its own for the field's response): 84 s on 16 vCPUs (AMD EPYC).", "pydefect, finite-size charge corrections, 13 runs: 2 to 3 s each on 4 vCPUs (AMD EPYC), summing to 34 s.", "Its runs, timed or not, include those on the perfect crystal, and any on an element, but not those behind its hull of competing phases."]}}